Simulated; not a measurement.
{"formula": "LiSrVF6", "space_group": "P-31c", "property": "band gap", "method": {"name": "HSE06, without phonons or spin–orbit coupling", "program": "dft", "known_error": "In our tests on 44 magnetic insulators of 3d metals, HSE06 missed the measured gap, mostly an edge of absorption, by 0.7 eV on average, and was usually too wide."}, "notes": ["The least direct gap is taken within one spin.", "Excitations within a partly filled d shell can absorb light far below this gap.", "The remaining notes are on the crystal's structure and ground state.", "r²SCAN+U can choose the wrong magnetic order, or give one to a crystal that really has none."], "caution": "The crystal's structure or ground state is in some doubt; see the notes after the results.", "structure": {"cell": {"a": 5.197, "c": 10.466}, "sites": [["Li", "2c", "1/3", "2/3", 0.25], ["Sr", "2b", 0, 0, 0], ["V", "2d", "2/3", "1/3", 0.25], ["F", "12i", 0.0128, 0.3702, 0.6455]], "relaxed_in": "r²SCAN+U (U = 1 eV on V)", "starting_structure": "a calculated one from the Materials Project"}, "values": {"band_gap_eV": 3.72, "gap_type": "indirect, but nearly direct", "valence_top_at": "M", "conduction_bottom_at": "Γ", "least_direct_gap_eV": 3.73, "least_direct_gap_at": "M", "sizes_of_the_largest_moments_within_atomic_spheres_μB": {"V": 1.55}}, "ground_state": {"method": "r²SCAN+U", "program": "dft", "energy_above_hull_meV_per_atom": 10, "band_gap_eV": 1.87, "magnetic_order": "ferromagnetic", "kind_of_order_is_decided_in_this_method": false}, "notes_on_the_results": {"notes": ["Both edges belong to the majority spin.", "The remaining notes are on the crystal's structure and ground state.", "The magnetic order is undecided, since the lowest states are too close to rank with confidence."]}, "run_times": {"this_property": ["HSE06 single point (18 atoms, 32 k-points, spin-polarised): 12 s on 16 vCPUs (AMD EPYC)."]}}